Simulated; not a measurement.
{"formula": "Sc3CoRh2", "space_group": "P-3m1", "property": "altermagnetism and spin splitting", "method": {"name": "r²SCAN", "program": "dft", "known_error": "Its classing of a given order agreed with a second analysis for all 137 antiferromagnets in our tests, so it is as sure as the calculated order and structure."}, "notes": ["The remaining notes are on the crystal's structure and ground state.", "r²SCAN puts the magnetic metals Cr, Fe and Co too low in energy beside many of their compounds, so one that has been made can seem unstable, most of all where that element is among its competing phases.", "r²SCAN can give a metal moments that are too large, or that the real one lacks, and can choose the wrong order."], "caution": "The crystal's structure or ground state is in some doubt; see the notes after the results.", "values": {"is_altermagnet": false, "largest_spin_moment_within_a_sphere_μB": 1.34}, "structure": {"cell": {"a": 4.514, "c": 11.076}, "sites": [["Sc", "2c", 0, 0, 0.2474], ["Sc", "2d", "1/3", "2/3", 0.0825], ["Sc", "2d", "1/3", "2/3", 0.5854], ["Co", "2d", "1/3", "2/3", 0.833], ["Rh", "1a", 0, 0, 0], ["Rh", "1b", 0, 0, 0.5], ["Rh", "2d", "1/3", "2/3", 0.3324]], "relaxed_in": "r²SCAN", "starting_structure": "a calculated one from the Alexandria database"}, "ground_state": {"method": "r²SCAN", "program": "dft", "energy_above_hull_meV_per_atom": 7, "magnetic_order": "antiferromagnetic"}, "notes_on_the_results": {"notes": ["In the calculated order, spins are opposed in 2/3 of the Co–Co pairs at 4.52 Å and in none at 6.39 Å. The real crystal's pattern can be another.", "It isn't an altermagnet, since a translation takes one spin's atoms to the other's, which makes the two spins' bands the same at every k-point. None of the orders that were searched is one.", "The remaining notes are on the crystal's structure and ground state.", "Another structure of this formula, one from Alexandria in space group P4/mmm, lies 7 meV per atom below the crystal."]}}